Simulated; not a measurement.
{"reaction": "[In(H₂O)₆]³⁺ + HS⁻ ⇌ [In(HS)(H₂O)₅]²⁺ + H₂O", "what": "Binding of HS⁻, to give In(III) with 1 × sulfide, at a net charge of +2", "ligand": {"name": "sulfide", "as_a_neutral_molecule": "H₂S", "SMILES_without_its_movable_protons,_and_with_its_donors_numbered": "[S-2:1]"}, "about": "An equilibrium in water at 25 °C and infinite dilution, of the sort that decides what wet etches, cleans and polishes dissolve and keep in solution. A complex here has one central atom, and is given in its lowest form found, with whatever number of bound waters that has. Ions and ligands are crossed to fill series, so many of these species would really precipitate, polymerise or react further, or form too slowly to be seen, and none of that is considered.", "series": ["Binding of HS⁻, to give M(III) with 1 × sulfide, at a net charge of +2", "Binding of L, with a charge of −1, to give In(III) with 1 × L, at a net charge of +2", "Binding of HS⁻, to give In(III) with n × sulfide, at a net charge of +3 − n"], "method": {"solvent": "There are two models of the water, both inside a continuum. The fuller one gives each solute 12 explicit outer waters, beyond any that are bound to its centre. The other has no outer waters. The continuum has no hydrogen bonds, and hydrates small or highly charged ions too weakly, so without outer waters a reaction that neutralises charge is often too favourable by many powers of ten.", "structures": "The learned potential OrbMol-v2, with a cheap continuum and corrections from DFT, searched the number of bound waters, the donors, the protons' places, the shape and the conformation. The lowest forms were then relaxed in B3LYP-D4 by PySCF, in C-PCM water with SMD's radii, with def2-SVP on H to F, def2-TZVP on heavier atoms (less the main groups' f functions), and diffuse functions on N, chalcogens and halogens. They were ranked by their free energy in ωB97M-V, the main method, less 8 kJ/mol for each bound water, which is our estimate of its gain from outer waters. The lowest was given outer waters, as were any close second and any likely form with one or two more bound waters, which may last only among outer ones. The lowest of those was then taken, by that method and the potential's vibrations, or by DFT's own where those were in doubt. It's used in every method. The model with no outer waters uses the form from which that cluster was begun, which needn't be its own lowest. Except under its clusters, a species is described below as it is with no outer waters.", "outer_waters": "The learned potential searched about 250 arrangements of the outer waters on that form, and B3LYP-D4 relaxed the whole of the likeliest cluster in which the solute keeps its protons and ligands. Its vibrations are from one-sided differences of DFT's forces, less the potential's estimate of their anharmonic error. A solute X has the chemical potential of X(H₂O)₁₂, less that of (H₂O)₁₂ at a twelfth of the liquid's concentration. One minimum so stands for the liquid's many arrangements. Bound waters may come off as it relaxes, which leaves more than 12 outer ones, and those further ones are subtracted at water's own chemical potential. The solute's conformation isn't searched again among the waters, so it may keep an inner hydrogen bond that they would really open. A free ligand, or an ion with only water's ligands, usually has the mean of two or three independent searches. Any CCSD(T) value with outer waters is ωB97M-V's, plus what CCSD(T) changes in the reaction without them, in which each proton is for this counted as H₃O⁺ less H₂O. There is none if a species has another form among the waters.", "free_energies": "All methods share the terms for nuclear motion: a rigid rotor with B3LYP-D4's unscaled harmonic vibrations, from differences of its forces, with Grimme's free-rotor entropy for modes under about 100 cm⁻¹. Small imaginary wavenumbers, which waters' nearly free turns often give, count as real. The terms include the spin's multiplicity and the symmetry number, which for a complex and its clusters is that of its donors on the nearest ideal polyhedron, halved if it's chiral and its ligand isn't. A linear complex has the whole molecule's, if that is larger. Other forms, conformers and orbital degeneracy aren't counted. Solutes are at 1 mol/L, and water is the pure liquid.", "energies": "Final energies are single points by PySCF, in the def2-TZVPD basis with density fitting, in SMD's continuum of water at 25 °C, with SMD18's radii for Br and I and at least 2 Å for each metal. Elements past Kr have def2's scalar-relativistic core potentials, and there is no other relativity, no spin–orbit coupling and no counterpoise correction. The second continuum is C-PCM, with 1.2 times the van der Waals radii (1.32 Å for H, and at least 2.4 Å for metals) and no surface tensions. The values in a vacuum are on the same structures. There most ions with two or more negative charges don't bind their last electrons, which only the basis holds in. CCSD(T) is a composite estimate of its basis limit in a vacuum, with ωB97M-V's solvation energy added: Hartree–Fock in quadruple zeta, MP2's correlation extrapolated from triple and quadruple zeta (both by PySCF), and Psi4's DLPNO-CCSD(T) less its local MP2 in triple zeta, with its normal cut-offs, but for a tight one on pairs and looser ones on triples. The bases are jun-cc-pV(n+d)Z for H, B to F and Al to Cl, cc-pwCVnZ for the d block, and aug-cc-pwCVnZ less its highest diffuse shell for the heavier p block, with core potentials from Cu on. The d block's outer cores and the heavier p block's d shells are correlated, and other cores are frozen. On 14 small reactions of ours, the local approximation was 0.014 eV (0.6% of their mean size) from canonical CCSD(T) on average, and at most 0.04 eV (3%), and bound every complex a little too weakly.", "water": "With outer waters, a water molecule's chemical potential is the step from (H₂O)₁₂ to (H₂O)₁₃, by the means of about 16 searches of each. Without them, it's that of one molecule in the continuum, at 55.34 mol/L.", "properties": "Charges, spins and Wiberg's bond orders are of ωB97M-V's orbitals in SMD, in intrinsic atomic orbitals that are built on the free atoms' Hartree–Fock orbitals. The frontier levels are that calculation's too, where the lowest empty one is often a diffuse state, and the dipole is about the centre of mass.", "tests": "Of 464 species that were searched again with twice the starts, 13 came out over 14 kJ/mol lower with outer waters, which is 2.5 powers of ten in a constant, and 13 as much higher. The largest fall was 25 kJ/mol. Of 925 searches of outer waters on ions that had several, 1 ended over 25 kJ/mol above their middle one, or the lower of two. Such a stray is left out, but wouldn't be noticed in a complex with a ligand, which nearly always has only one. In 189 reactions with no outer waters, ωB97M-V/def2-QZVPPD was 2.9 kJ/mol from the main method on average (4.2% of their free energies' mean size). In 189 reactions with no outer waters, ωB97M-V by Psi4 was 0.9 kJ/mol from the main method on average (1.3% of their free energies' mean size).", "runs": "The runs below include those on rival forms, whose warnings needn't apply to the forms that are used."}, "results": [{"model": "with 12 outer waters", "equation": "[In(H₂O)₆]³⁺ + HS⁻ ⇌ [In(HS)(H₂O)₅]²⁺ + H₂O", "known_error": "Against 553 binding constants that were measured, or follow from measured constants, ωB97M-V's values with 12 outer waters were 2.5 powers of ten off on average (50% of their mean size), with a mean error of +1.8. The other methods' average misses were: PBE0-D3(BJ) 3.3, r²SCAN-D4 2.9, CCSD(T) 2.5 (on 131). Between like-charged cases that differ only in the ion or the ligand, the 2741 changes were off by 67% of their measured mean size, and 92% of the 1754 of a power of ten or more had the right sign. Within one oxidation state, the 2708 changes were off by 67% of their measured mean size, and 92% of the 1736 of a power of ten or more had the right sign. The check of ωB97M-V, whose marks were 2 powers of ten, 50% and 85%, was missed. For the 270 with a ligand that we class, like this one, as binding by one donor, the mean error was +0.3, with a standard deviation of 1.9. For the 51 with this case's charges, the mean error was +0.3, with a standard deviation of 2.1. For the 17 with this ion, the mean error was +0.4, with a standard deviation of 2.4. For the 2 with this ligand, the mean error was −2.1.", "scatter": "Independent searches of one solute's outer waters scatter by about 6 kJ/mol, which here is a standard deviation of about 1.4 in the value.", "log₁₀ K of binding": {"ωB97M-V": 9.7, "PBE0-D3(BJ)": 9.5, "r²SCAN-D4": 9.4, "CCSD(T)": 11.0}, "agreement": "The 4 methods agree in sign, and span 1.6, or 16% of ωB97M-V's value. They share the structures and the model of the water, whose errors aren't in that spread."}, {"model": "with no outer waters", "equation": "[In(H₂O)₆]³⁺ + HS⁻ ⇌ [In(HS)(H₂O)₅]²⁺ + H₂O", "known_error": "Against 553 binding constants that were measured, or follow from measured constants, ωB97M-V's values with no outer waters were 9.3 powers of ten off on average (185% of their mean size), with a mean error of +9.3. The other methods' average misses were: PBE0-D3(BJ) 10.0, r²SCAN-D4 10.1, LC-ωPBE-D3(BJ) 10.4, CCSD(T) 9.1 (on 188). Between like-charged cases that differ only in the ion or the ligand, the 2741 changes were off by 121% of their measured mean size, and 93% of the 1754 of a power of ten or more had the right sign. Within one oxidation state, the 2708 changes were off by 120% of their measured mean size, and 93% of the 1736 of a power of ten or more had the right sign. The check of ωB97M-V, whose marks were 2 powers of ten, 50% and 85%, was missed. For the 270 with a ligand that we class, like this one, as binding by one donor, the mean error was +6.9, with a standard deviation of 5.1. For the 51 with this case's charges, the mean error was +10.5, with a standard deviation of 5.4. For the 17 with this ion, the mean error was +11.2, with a standard deviation of 5.1. For the 2 with this ligand, the mean error was +5.8.", "log₁₀ K of binding": {"ωB97M-V": 21.3, "PBE0-D3(BJ)": 22.8, "r²SCAN-D4": 22.2, "LC-ωPBE-D3(BJ)": 22.2, "CCSD(T)": 22.6}, "agreement": "The 5 methods agree in sign, and span 1.5, or 7% of ωB97M-V's value. They share the structures and the model of the water, whose errors aren't in that spread.", "in_another_continuum": {"ωB97M-V in C-PCM": 25.6}}], "free_energy's_parts_kJ_per_mol": {"ωB97M-V energy in a vacuum": -1353.2, "ωB97M-V SMD solvation": 1231.8, "B3LYP-D4 nuclear motion, with spin and symmetry": -0.1, "total with no outer waters": -121.5, "ωB97M-V change to the model with outer waters": 66.0, "total with 12 outer waters": -55.4}, "species": [{"species": "[In(H₂O)₆]³⁺", "spin": "singlet", "coordination_number": 6, "shape": "octahedral", "bonds_to_the_centre": [{"donor": "H₂O", "B3LYP-D4_lengths_Å": [2.191, 2.192, 2.193, 2.193, 2.197, 2.199], "ωB97M-V_bond_orders": [0.33, 0.33, 0.33, 0.33, 0.33, 0.33]}], "ωB97M-V_charges_e": {"In": 1.79, "H₂O, on average": 0.2}, "most_positive_proton": {"on": "O", "ωB97M-V_charge_e": 0.451, "B3LYP-D4_bond_length_Å": 0.974}, "ωB97M-V_levels_eV": {"highest filled": -13.05, "lowest empty": -0.287}, "ωB97M-V_dipole_D": 6.04, "ωB97M-V_SMD_solvation_energy_kJ_per_mol": -1974.4, "CCSD_T1_diagnostic": 0.0109, "B3LYP-D4_zero_point_energy_kJ_per_mol": 389.9, "symmetry_number": 24, "searched": {"relaxations by the learned potential": 264, "constitutions ranked by DFT": 9, "forms that DFT began to relax": 6}, "other_forms": [{"form": "[In(H₂O)₇]³⁺", "spin": "singlet", "shape": "capped trigonal prismatic", "donors": {"H₂O": 7}, "free_energy_above_it_with_no_outer_waters_kJ_per_mol": {"ωB97M-V": 15.3, "PBE0-D3(BJ)": 21.7, "r²SCAN-D4": 11.4, "LC-ωPBE-D3(BJ)": 23.9}}, {"form": "[In(H₂O)₈]³⁺", "spin": "singlet", "shape": "square antiprismatic", "donors": {"H₂O": 8}, "free_energy_above_it_with_no_outer_waters_kJ_per_mol": {"ωB97M-V": 23.5, "PBE0-D3(BJ)": 35.5, "r²SCAN-D4": 18.6, "LC-ωPBE-D3(BJ)": 40.1}}], "forms_compared_with_outer_waters": {"about": "Each is from its own search, and as DFT left it. Their free energies are by ωB97M-V and the learned potential's vibrations, and are unsure by about 10 kJ/mol. ", "forms": [{"form": "[In(H₂O)₆]³⁺", "spin": "singlet", "shape": "octahedral", "donors": {"H₂O": 6}, "free_energy_kJ_per_mol": 0}, {"form": "[In(H₂O)₈]³⁺", "spin": "singlet", "shape": "dodecahedral", "donors": {"H₂O": 8}}]}, "its_clusters_with_outer_waters": [{"hydrogen_bonds_given_to_the_outer_waters": 12, "hydrogen_bonds_taken_from_them": 3, "ωB97M-V_charge_on_them_e": 0.91, "B3LYP-D4_bonds_to_the_centre_Å": {"H₂O": [2.196, 2.199, 2.2, 2.203, 2.204, 2.215]}, "ωB97M-V_chemical_potential_less_that_with_no_outer_waters_kJ_per_mol": -68.6}, {"hydrogen_bonds_given_to_the_outer_waters": 12, "hydrogen_bonds_taken_from_them": 2, "ωB97M-V_charge_on_them_e": 0.98, "B3LYP-D4_bonds_to_the_centre_Å": {"H₂O": [2.168, 2.185, 2.198, 2.198, 2.219, 2.233]}, "ωB97M-V_chemical_potential_less_that_with_no_outer_waters_kJ_per_mol": -74.7}]}, {"species": "HS⁻", "spin": "singlet", "most_positive_proton": {"on": "S", "ωB97M-V_charge_e": 0.054, "B3LYP-D4_bond_length_Å": 1.35}, "ωB97M-V_most_negative_donor's_charge_e": -1.05, "ωB97M-V_levels_eV": {"highest filled": -7.471, "lowest empty": 1.565}, "ωB97M-V_dipole_D": 0.61, "ωB97M-V_SMD_solvation_energy_kJ_per_mol": -258.4, "CCSD_T1_diagnostic": 0.0095, "B3LYP-D4_zero_point_energy_kJ_per_mol": 15.7, "symmetry_number": 1, "searched": {"relaxations by the learned potential": 88, "constitutions ranked by DFT": 1, "forms that DFT began to relax": 1}, "its_clusters_with_outer_waters": [{"hydrogen_bonds_given_to_the_outer_waters": 0, "hydrogen_bonds_taken_from_them": 3, "ωB97M-V_charge_on_them_e": -0.3, "ωB97M-V_chemical_potential_less_that_with_no_outer_waters_kJ_per_mol": -22.0}, {"hydrogen_bonds_given_to_the_outer_waters": 0, "hydrogen_bonds_taken_from_them": 4, "ωB97M-V_charge_on_them_e": -0.29, "ωB97M-V_chemical_potential_less_that_with_no_outer_waters_kJ_per_mol": -28.2}, {"hydrogen_bonds_given_to_the_outer_waters": 0, "hydrogen_bonds_taken_from_them": 4, "ωB97M-V_charge_on_them_e": -0.34, "ωB97M-V_chemical_potential_less_that_with_no_outer_waters_kJ_per_mol": -20.1}]}, {"species": "[In(HS)(H₂O)₅]²⁺", "spin": "singlet", "coordination_number": 6, "shape": "distorted octahedral", "opposite_each_other": ["HS and H₂O", "H₂O and H₂O", "H₂O and H₂O"], "bonds_to_the_centre": [{"donor": "HS", "B3LYP-D4_lengths_Å": [2.439], "ωB97M-V_bond_orders": [0.88]}, {"donor": "H₂O", "B3LYP-D4_lengths_Å": [2.242, 2.265, 2.265, 2.267, 2.268], "ωB97M-V_bond_orders": [0.29, 0.28, 0.28, 0.28, 0.28]}], "ωB97M-V_charges_e": {"In": 1.5, "HS": -0.37, "H₂O, on average": 0.18}, "most_positive_proton": {"on": "O", "ωB97M-V_charge_e": 0.443, "B3LYP-D4_bond_length_Å": 0.973}, "ωB97M-V_levels_eV": {"highest filled": -9.534, "lowest empty": -0.136}, "ωB97M-V_dipole_D": 13.06, "ωB97M-V_SMD_solvation_energy_kJ_per_mol": -970.1, "CCSD_T1_diagnostic": 0.012, "B3LYP-D4_zero_point_energy_kJ_per_mol": 345.7, "symmetry_number": 4, "searched": {"relaxations by the learned potential": 132, "constitutions ranked by DFT": 9, "forms that DFT began to relax": 6}, "other_forms": [{"form": "[In(HS)(H₂O)₆]²⁺", "spin": "singlet", "shape": "pentagonal bipyramidal", "donors": {"HS": 1, "H₂O": 6}, "free_energy_above_it_with_no_outer_waters_kJ_per_mol": {"ωB97M-V": 16.3, "PBE0-D3(BJ)": 21.4, "r²SCAN-D4": 14.4, "LC-ωPBE-D3(BJ)": 23.6}}, {"form": "[In(HS)(H₂O)₄]²⁺", "spin": "singlet", "shape": "trigonal bipyramidal", "donors": {"HS": 1, "H₂O": 4}, "free_energy_above_it_with_no_outer_waters_kJ_per_mol": {"ωB97M-V": 21.3, "PBE0-D3(BJ)": 18.0, "r²SCAN-D4": 25.0, "LC-ωPBE-D3(BJ)": 17.9}}], "B3LYP-D4_harmonic_wavenumbers_cm⁻¹": "83i 62i 52 63 70 90 91 98 99 107 118 129 153 163 164 266 287 323 325 328 367 434 459 475 478 502 623 625 634 649 657 664 1575 1577 1579 1580 1582 2651 3721 3722 3723 3725 3727 3797 3798 3799 3800 3801", "B3LYP-D4_atoms_Å": "In 0.000 0.000 0.000; S 1.271 1.973 0.666; O -1.301 -1.724 -0.602; O -0.516 0.596 -2.124; O 0.070 -1.177 1.938; O -1.994 0.882 0.619; O 1.592 -1.366 -0.854; H 2.465 1.407 0.388; H -2.031 -1.916 0.013; H -0.822 -2.563 -0.722; H -0.702 -0.145 -2.727; H 0.144 1.150 -2.576; H 0.815 -0.975 2.530; H 0.075 -2.144 1.822; H -2.704 0.783 -0.039; H -2.351 0.519 1.448; H 2.289 -1.608 -0.219; H 2.054 -0.998 -1.628", "forms_compared_with_outer_waters": {"about": "Each is from its own search, and as DFT left it. Their free energies are by ωB97M-V and the learned potential's vibrations, and are unsure by about 10 kJ/mol. ", "forms": [{"form": "[In(HS)(H₂O)₅]²⁺", "spin": "singlet", "shape": "octahedral", "donors": {"HS": 1, "H₂O": 5}, "free_energy_kJ_per_mol": 0}, {"form": "[In(HS)(H₂O)₆]²⁺", "spin": "singlet", "shape": "pentagonal bipyramidal", "donors": {"HS": 1, "H₂O": 6}, "free_energy_kJ_per_mol": 23}]}, "its_clusters_with_outer_waters": [{"hydrogen_bonds_given_to_the_outer_waters": 10, "hydrogen_bonds_taken_from_them": 4, "ωB97M-V_charge_on_them_e": 0.66, "B3LYP-D4_bonds_to_the_centre_Å": {"HS": [2.498], "H₂O": [2.222, 2.234, 2.238, 2.25, 2.282]}, "ωB97M-V_chemical_potential_less_that_with_no_outer_waters_kJ_per_mol": -38.0}], "the_first_cluster's_B3LYP-D4_atoms_Å": "In 0.000 0.000 0.000; S 1.030 2.004 1.079; O -0.953 -1.771 -0.981; O -0.256 1.024 -1.955; O -0.009 -1.337 1.849; O -2.087 0.638 0.476; O 1.917 -1.003 -0.620; H 2.228 1.816 0.488; H -1.805 -2.097 -0.575; H -0.341 -2.544 -1.085; H -0.716 0.499 -2.654; H 0.573 1.431 -2.341; H 0.561 -0.936 2.554; H 0.395 -2.244 1.690; H -2.722 0.457 -0.278; H -2.435 0.108 1.235; H 2.448 -1.223 0.197; H 2.534 -0.476 -1.199; O 1.263 -3.638 1.493; H 1.000 -4.431 2.019; H 1.191 -3.877 0.544; O -1.810 -0.670 -3.371; H -1.497 -1.329 -2.714; H -1.720 -1.081 -4.244; O 3.252 -1.701 1.622; H 2.875 -1.133 2.329; H 2.727 -2.532 1.672; O -3.338 -2.436 0.033; H -3.268 -2.140 0.971; H -3.647 -3.354 0.055; O 1.049 -3.544 -1.253; H 1.609 -2.737 -1.273; H 1.251 -4.048 -2.056; O 5.235 -0.122 0.338; H 4.619 -0.713 0.820; H 5.385 0.627 0.936; O -2.697 -1.218 2.384; H -1.727 -1.382 2.434; H -3.023 -1.156 3.294; O 0.533 -5.757 3.073; H 1.133 -6.517 3.014; H -0.343 -6.123 2.870; O -3.819 -0.080 -1.446; H -3.869 -0.976 -1.050; H -3.281 -0.209 -2.254; O 3.819 0.362 -1.918; H 4.260 -0.118 -2.637; H 4.420 0.282 -1.129; O 1.967 2.148 -2.868; H 2.065 3.033 -2.484; H 2.706 1.615 -2.490; O 1.823 -0.077 3.405; H 1.837 0.112 4.357; H 1.689 0.783 2.949"}], "run_times": ["a search by a learned potential (OrbMol-v2, with a cheap continuum), with single points by B3LYP-D4 in C-PCM water in PySCF, 3 runs (2 to 25 atoms): 18 to 179 s each on 8 vCPUs (AMD EPYC).", "relaxation of the likeliest forms by B3LYP-D4 in C-PCM water, in PySCF, 4 runs (18 to 25 atoms): 99 to 591 s each on 8 vCPUs (AMD EPYC, Intel Xeon).", "a search by a learned potential (OrbMol-v2, with a cheap continuum), with single points and forces by B3LYP-D4 in C-PCM water in PySCF, 2 runs (21 to 25 atoms): 296 to 411 s each on 8 vCPUs (AMD EPYC).", "relaxation of the likeliest forms by B3LYP-D4 in C-PCM water, in PySCF, 2 runs (2 to 3 atoms): 17 to 21 s each on 4 vCPUs (AMD EPYC).", "vibrations by B3LYP-D4 in C-PCM water, in PySCF, 2 runs (2 to 3 atoms): 5 to 6 s each on 4 vCPUs (AMD EPYC, Intel Xeon).", "def2-TZVPD single points in PySCF, in four functionals in SMD water, and in ωB97M-V also in C-PCM and a vacuum, 10 runs (2 to 25 atoms): 10 to 590 s each on 4 vCPUs (AMD EPYC, Intel Xeon).", "vibrations by B3LYP-D4 in C-PCM water, in PySCF, 6 runs (15 to 25 atoms): 152 to 566 s each on 16 vCPUs (AMD EPYC, Intel Xeon).", "a search of outer waters by a learned potential (OrbMol-v2, with a cheap continuum), 9 runs (38 to 61 atoms): 483 to 1,187 s each on 32 vCPUs (AMD EPYC, Intel Xeon).", "relaxation with outer waters by B3LYP-D4 in C-PCM water, in PySCF, 9 runs (38 to 61 atoms): 238 to 1,228 s each on 16 vCPUs (AMD EPYC, Intel Xeon).", "def2-TZVPD single points in PySCF, in three functionals in SMD water, 3 runs (54 to 55 atoms): 1,072 to 1,727 s each on 16 vCPUs (AMD EPYC).", "def2-TZVPD single points in PySCF, in three functionals in SMD water, 3 runs (57 to 61 atoms): 846 to 1,277 s each on 32 vCPUs (AMD EPYC, Intel Xeon).", "vibrations with outer waters by B3LYP-D4 in C-PCM water, in PySCF, 9 runs (38 to 55 atoms): 529 to 3,191 s each on 32 vCPUs (AMD EPYC, Intel Xeon).", "def2-TZVPD single points in PySCF, in three functionals in SMD water, 3 runs (38 atoms): 449 to 852 s each on 8 vCPUs (AMD EPYC)."]}